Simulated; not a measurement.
{"formula": "Rb2PaF7", "space_group": "C2/c", "property": "Bader charges", "method": {"name": "r²SCAN, with Bader's analysis of the density", "program": "our DFT code", "known_error": "In our tests on over 100 crystals, our DFT code's and VASP's mean charges of an element differed by 0.01 e in the median, and by about 0.3 e at most, in perchlorates, where our DFT code's match a calculation with all the electrons."}, "notes": ["A Bader charge is not an oxidation state: in a salt it's usually smaller, and in an alloy it also counts how the atoms share the space.", "Our own script averages the atoms' charges, and gives any maximum of the density on a bond between two like atoms of a non-metal or metalloid to those atoms.", "The values leave out spin–orbit coupling.", "The remaining notes are on the crystal's structure and ground state.", "Few compounds of Pa have been made, so a missing competing phase is likelier than usual.", "Where empty 5f levels set the gap, that in r²SCAN can be far narrower than a hybrid functional's, and we haven't tested it against measurement.", "With spin–orbit coupling a gap in r²SCAN is usually too narrow, so it needn't be nearer the real one than the gap without."], "values": {"mean_charges_e": {"Rb": 0.93, "Pa": 3.32, "F": -0.74}, "mean_basin_volumes_Å3": {"Rb": 25.3, "Pa": 13.8, "F": 14.5}}, "structure": {"cell": {"a": 14.114, "b": 6.972, "c": 8.208, "beta": 124.75}, "sites": [["Rb", "8f", 0.1723, 0.0093, 0.112], ["Pa", "4e", 0, 0.4733, 0.25], ["F", "4e", 0, 0.1563, 0.25], ["F", "8f", 0.073, 0.3712, 0.0798], ["F", "8f", 0.1102, 0.2864, 0.7911], ["F", "8f", 0.1713, 0.3821, 0.4872]], "relaxed_in": "r²SCAN", "starting_structure": "a measured one from the Crystallography Open Database"}, "ground_state": {"method": "r²SCAN", "program": "our DFT code", "energy_above_hull_meV_per_atom": 0, "magnetic_order": "none"}, "run_times": {"this_property": ["Our DFT code, r²SCAN single point with Bader charges (20 atoms, 135 k-points): 21 s on 16 vCPUs (AMD EPYC)."]}}